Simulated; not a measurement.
{"formula": "C6H4Cl2MnN2", "space_group": "P2_1/c", "property": "orbital make-up of the electronic states", "method": {"name": "r²SCAN+rVV10, with Löwdin's projections of the states", "program": "our DFT code", "known_error": "In our tests on 61 crystals, our DFT code and VASP agreed within 0.05 eV on a centre and 1 point on a share nine times in ten, but another choice of orbitals often changes a share by 10 to 60% of itself, and typically moves a centre by 0.1 eV, or by 0.3 for an early metal's d and 0.7 for a metal's p."}, "notes": ["Our DFT code projects the states on free atoms' orbitals, made orthogonal by Löwdin's method, and our own script averages over energy, so counts and shares are approximate.", "A shell's centre is the mean energy of the middle 80% of its filled states, over all its element's atoms, and its marks are the means around their 10% and 90% points. Its count includes its share of the bonds, so a formally empty shell has one too.", "Energies are from the valence-band top, and states are counted down to −12 eV. A shell may have gaps between its marks, so its centre is a mean and needn't be a level. Weight in a distant band can pull a mark far out, and the centre too.", "The shares of the highest filled and the lowest empty state are means over any states that are degenerate with them. Those within 0.3 eV can differ, since a flatter band nearby can outweigh that state.", "The rest of the states lies in shells that aren't named, such as most elements' outer s, or in no orbital, as between the atoms. Most metals' empty p shells aren't projected on, so their neighbours' counts and shares take in part of that weight.", "The remaining notes are on the crystal's structure and ground state.", "Without a U, the gap in r²SCAN+rVV10 of a compound with moments on an open d shell can be several times too narrow.", "r²SCAN+rVV10 can choose the wrong magnetic order, or give one to a crystal that really has none."], "caution": "Some of these results are doubtful; see the notes after them.", "structure": {"cell": {"a": 3.621, "b": 14.496, "c": 16.369, "beta": 92.72}, "sites": [["Mn", "4e", 0.2423, 0.1132, 0.4773], ["C", "4e", 0.217, 0.2077, 0.8749], ["C", "4e", 0.2399, 0.0513, 0.8207], ["C", "4e", 0.2544, 0.1484, 0.8086], ["C", "4e", 0.2715, 0.1652, 0.2917], ["C", "4e", 0.3072, 0.1858, 0.7312], ["C", "4e", 0.3136, 0.2194, 0.223], ["N", "4e", 0.2272, 0.5276, 0.3306], ["N", "4e", 0.2278, 0.2008, 0.3663], ["H", "4e", 0.1796, 0.1813, 0.9359], ["H", "4e", 0.2745, 0.0907, 0.2874], ["H", "4e", 0.3407, 0.1409, 0.6792], ["H", "4e", 0.352, 0.187, 0.1645], ["Cl", "4e", 0.2434, 0.7029, 0.9586], ["Cl", "4e", 0.266, 0.5103, 0.0901]], "relaxed_in": "r²SCAN+rVV10", "starting_structure": "a measured one from the Crystallography Open Database"}, "values": {"filled_shells": {"Mn 3d": {"electrons_per_atom": 5.2, "centre_eV": -2.02, "lower_mark_eV": -4.0, "upper_mark_eV": -0.2}, "C 2p": {"electrons_per_atom": 2.6, "centre_eV": -5.68, "lower_mark_eV": -10.0, "upper_mark_eV": -2.3}, "N 2p": {"electrons_per_atom": 3.4, "centre_eV": -4.19, "lower_mark_eV": -7.1, "upper_mark_eV": -2.4}, "H 1s": {"electrons_per_atom": 0.7, "centre_eV": -6.58, "lower_mark_eV": -10.2, "upper_mark_eV": -4.0}, "Cl 3p": {"electrons_per_atom": 5.6, "centre_eV": -2.99, "lower_mark_eV": -4.4, "upper_mark_eV": -1.3}}, "shares_within_0.3_eV_of_the_valence_band_top_percent": {"Mn 3d": 53, "Cl 3p": 35, "N 2p": 6, "C 2p": 1, "H 1s": 1, "the rest": 4}, "shares_within_0.3_eV_of_the_conduction_band_bottom_percent": {"C 2p": 70, "N 2p": 23, "Mn 3d": 3, "Cl 3p": 1, "the rest": 4}, "shares_of_the_highest_filled_state_percent": {"Mn 3d": 52, "Cl 3p": 28, "N 2p": 11, "C 2p": 2, "H 1s": 1, "the rest": 5}, "shares_of_the_lowest_empty_state_percent": {"C 2p": 71, "N 2p": 22, "Mn 3d": 3, "the rest": 4}}, "ground_state": {"method": "r²SCAN+rVV10", "program": "our DFT code", "energy_above_hull_meV_per_atom": 253, "magnetic_order": "antiferromagnetic"}, "notes_on_the_results": {"notes": ["What a shell has below the lowest energy that is counted, as in the 2s bands of N, O and F, is left out, so its count can be short. That limit may run through a band here, so the marks and centres of H 1s may depend on it.", "The remaining notes are on the crystal's structure and ground state.", "The crystal's relaxation began in space group Pnma with 60 atoms in the primitive cell, and didn't keep that symmetry."]}, "run_times": {"this_property": ["Our DFT code, r²SCAN+rVV10 single point with density of states (120 atoms, 36 k-points, 128-point k-mesh for the density of states, spin-polarised): 19 min on 16 vCPUs (AMD EPYC)."]}}